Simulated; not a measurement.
{"formula": "GeS2", "space_group": "Fdd2", "property": "point defect", "of": {"defect": "Ge vacancy", "site": ["Ge", "8a", 0, 0, 0]}, "method": {"name": "r²SCAN+rVV10 supercell at one k-point, searched from several starting structures in PBEsol, corrected for its size, and set against HSE06's band edges", "program": "VASP 6.6.1, with our DFT code for the band edges and the permittivity, and pydefect 0.10.1 for the correction"}, "notes": ["Charges from +2 to −4 were calculated, in a supercell of 54 atoms whose images lie 11.8 Å apart. There, at one mean-value k-point, away from Γ, VASP relaxed 49 defect structures with PBEsol, and then, with r²SCAN+rVV10, the best at each charge that the defect held. A relaxation stops, often at its first step in the second functional, once it is predicted to gain under 4 meV more in the first or 8 meV in the second, and that gain is counted. One that runs out of steps may have up to 50 meV left. The size correction (after Kumagai and Oba) uses a static permittivity of 5.3 to 8.5 by axis. Of two sites it is on the one that is lowest at a charge of −4, by 0.03 eV in PBEsol. Its other charges were started only there, and on another site its levels may differ.", "The remaining notes are on the crystal's structure and ground state.", "The gap in r²SCAN+rVV10 is typically 20 to 30% too narrow, by our tests."], "caution": "Some of these results are doubtful; see the notes after them.", "structure": {"cell": {"a": 11.761, "b": 22.524, "c": 6.886}, "sites": [["Ge", "8a", 0, 0, 0], ["Ge", "16b", 0.1242, 0.1124, 0.2664], ["S", "16b", 0.0498, 0.4258, 0.3033], ["S", "16b", 0.0596, 0.3716, 0.8174], ["S", "16b", 0.0908, 0.2712, 0.4115]], "relaxed_in": "r²SCAN+rVV10", "starting_structure": "a calculated one from the Materials Project"}, "values": {"stable_charges": null, "transition_levels": null, "formation_energy_with_fermi_level_at_valence_band_top_eV": null, "formation_energy_with_fermi_level_in_mid_gap_eV": null}, "ground_state": {"method": "r²SCAN+rVV10", "program": "our DFT code", "energy_above_hull_meV_per_atom": 6, "magnetic_order": "none"}, "notes_on_the_results": {"notes": ["The band edges are HSE06's, by our DFT code, 3.5 eV apart. Aligned by the mean electrostatic potential, HSE06's valence-band top lies 0.46 eV below r²SCAN+rVV10's, and its conduction-band bottom 0.31 eV above r²SCAN+rVV10's, whose gap is 2.75 eV with the supercell's settings. Unless it is said below, a deep level stays put while those edges move, so its depth changes by that edge's shift.", "The defect's levels aren't settled, since at a charge of −4 the whole cell rearranged. Started from the same rearrangement, the perfect supercell gains nothing that matters in PBEsol, so the rearrangement is the defect's own, and reaches too far for this cell.", "The study goes on without counting those runs of the defect, so none of the numbers below is settled. As the Fermi level rises through the gap, the defect's charge goes from +2 to +1, then 0, then −2. (+2/+1) lies 0.67 eV above the valence-band top and 2.86 eV below the conduction-band bottom. (+1/0) lies 0.92 eV above the valence-band top and 2.61 eV below the conduction-band bottom. (0/−2) lies 2.67 eV above the valence-band top and 0.86 eV below the conduction-band bottom. It takes more than one electron at once, but there the charge −1 lies 0.10 eV higher, so near that a negative U isn't shown.", "At a charge of −2, one S atom nearby moves 1.0 Å towards the site, and then has 1 S at 2.04 Å and 1 Ge at 2.26 Å, while one other S atom moves 0.8 Å. At a charge of 0, its 4 nearest S (at first 2.23 Å away) move by 0.2 to 0.6 Å inwards, and 4 atoms have between them formed 2 S–S bonds of 2.06 Å. At a charge of +1, with one unpaired electron and 74% of the atoms' spin on three S, one S atom nearby moves 1.0 Å towards the site, and then has 1 S at 2.01 Å and 1 Ge at 2.29 Å, while 3 other S atoms move 0.8 to 1.0 Å, and 4 atoms have between them formed 2 S–S bonds of 2.01 Å. At a charge of +2, one S atom nearby moves 2.4 Å, into the empty site, and then has 3 S at 2.06 to 2.10 Å.", "Formation energy, not settled: 1.53 eV with the Fermi level in mid-gap (−0.05 eV at the valence-band top and −0.18 eV at the conduction-band bottom), under the conditions of growth that favour the defect most, with a chemical potential, counted from the element at 0 K, of −1.18 eV for Ge, in equilibrium with elemental S. Under the conditions that favour it least, it costs 1.18 eV more. Where the energy is below zero, the defect would form until it had moved the Fermi level.", "At a charge of −2 the defect can capture a hole from the valence-band top, which frees 2.57 eV. Its luminescence isn't settled, since its levels aren't, so these numbers are only for information. The atoms then move, by 9.1 amu^½ Å in mass-weighted distance, and give 0.68 eV to phonons, so the emission peaks at 1.89 eV. Of that relaxation, 0.10 eV is the correction for the cell's size, mostly for the ions' polarisation beyond it. The motion and its forces are only those within the cell. By the forces that set off that motion, the phonons' mean energy is 22 meV, and so the Huang–Rhys factor is 31. That makes the band 0.28 eV wide at half its height in the cold, and 0.45 eV at 300 K. The two states' parabolas cross 1.3 eV up, which is the classical barrier to capture without light. Any error in HSE06's gap passes into these energies. This capture is at the level (−1/−2), 2.57 eV above the valence-band top and 0.96 eV below the conduction-band bottom. That isn't among the levels above, since the state at a charge of −1 misses being stable by 0.10 eV where it comes nearest. In that state, with one unpaired electron and 92% of the atoms' spin on two S, one S atom nearby moves 1.0 Å, and then has 1 S at 2.04 Å and 1 Ge at 2.27 Å, while 3 other S atoms move 0.5 to 0.9 Å.", "At a charge of +1, 0, −2 and −4 at least one starting structure didn't settle, or rearranged the whole cell, and is left out. At a charge of −2 or above, the vacancy's holes can bond the anions around it in many ways. So further starting structures brought those anions together, or moved one towards the empty site. The most promising new structures, if any, were also relaxed in r²SCAN+rVV10, and count where it finds them clearly lower. A still lower one isn't ruled out.", "These further numbers aren't settled. Another state at a charge of −4 isn't counted, since the whole cell rearranged. If it is counted, then by r²SCAN+rVV10's own states, at +2, +1, 0, −1, −2, −3 and −4, (−2/−4) lies 0.15 eV below the conduction-band bottom.", "At a charge of +2 it has in effect become S on Ge's site beside a vacancy of S. No barrier to that change was calculated, so a plain vacancy may persist, with other levels. Only the nearest neighbours are listed, so longer bonds may be left out.", "The remaining notes are on the crystal's structure and ground state.", "The crystal lies 6 meV per atom above another structure of this formula, a measured one (COD 1528803) in space group I-42d."], "on_the_method": {"known_error": "This sort of defect wasn't checked systematically, but donors' levels deeper than 0.1 eV were 0.4 eV from measured ones on average, and anion vacancies' 0.6 eV; formation energies were 0.5 eV off for Schottky and Frenkel pairs, nearly all in halides, and a like calculation of neutral oxygen vacancies was 0.8 eV off."}}, "run_times": {"this_property": ["Our DFT code, r²SCAN single point, 2 runs (18 atoms): 12 s (20 k-points) and 33 s (96 k-points) on 4 vCPUs (AMD EPYC).", "Our DFT code, r²SCAN single point with band energies, 2 runs (18 atoms, 20 k-points): 18 s (bands at 55 k-points) and 19 s (bands at 37 k-points) on 16 vCPUs (AMD EPYC).", "Our DFT code, r²SCAN single point with band energies (18 atoms, 20 k-points, bands at 20 k-points): 23 s on 4 vCPUs (AMD EPYC).", "Our DFT code, HSE06 single point with band energies (18 atoms, 20 k-points, bands at 6 k-points): 3.6 min on 16 vCPUs (Intel Xeon).", "Our DFT code, r²SCAN single point with band energies (18 atoms, 63 k-points, bands at 4 k-points): 28 s on 4 vCPUs (Intel Xeon).", "Our DFT code, r²SCAN DFPT Γ-point phonons, permittivity and Born charges with their ground state (18 atoms, 32 k-points, further k-points of its own for the field's response): 3.5 min on 4 vCPUs (Intel Xeon 6975P-C).", "pydefect, finite-size charge corrections, 49 runs: 1 to 5 s each on 4 vCPUs (AMD EPYC), summing to 2.4 min.", "Its runs, timed or not, include those on the perfect crystal, and any on an element, but not those behind its hull of competing phases."]}}